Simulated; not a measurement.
{"formula": "Ag4HfF10", "space_group": "I4/m", "property": "band gap", "method": {"name": "HSE06, without phonons or spin–orbit coupling", "program": "dft", "known_error": "We have no test on such magnets, and in our tests on 44 magnetic insulators of 3d metals HSE06 missed the measured gap by 0.7 eV on average."}, "notes": ["The least direct gap is taken within one spin.", "Coordinates of k are in the reciprocal axes of the conventional cell.", "The remaining notes are on the crystal's structure and ground state.", "Without a U, r²SCAN can turn an insulating oxide or halide with moments into a metal.", "r²SCAN can give a metal moments that are too large, or that the real one lacks, and can choose the wrong order."], "caution": "The crystal's structure or ground state is in some doubt; see the notes after the results.", "values": {"band_gap_eV": 0.34, "gap_type": "indirect", "valence_top_at": "Γ", "conduction_bottom_at": "zone-boundary point k = (0.5, 0.5, 0.5)", "least_direct_gap_eV": 0.51, "least_direct_gap_at": "zone-boundary point k = (1, 0, 0)", "sizes_of_the_largest_moments_within_atomic_spheres_μB": {"Ag": 0.35, "F": 0.19}}, "structure": {"cell": {"a": 8.612, "c": 5.404}, "sites": [["Ag", "8h", 0.1968, 0.4114, 0], ["Hf", "2a", 0, 0, 0], ["F", "4d", 0, 0.5, 0.25], ["F", "16i", 0.1146, 0.1649, 0.2274]], "relaxed_in": "r²SCAN", "starting_structure": "a calculated one from the Alexandria database"}, "ground_state": {"method": "r²SCAN", "program": "dft", "energy_above_hull_meV_per_atom": 45, "band_gap_eV": 0.0, "band_gap_with_spin_orbit_eV": 0.0, "magnetic_order": "ferromagnetic", "kind_of_order_is_decided_in_this_method": false}, "notes_on_the_results": {"notes": ["Both edges belong to the minority spin.", "The remaining notes are on the crystal's structure and ground state.", "The magnetic order is undecided, since the lowest states are too close to rank with confidence.", "The ground state's Fermi level lies about 0.2 eV below a gap of about 2.6 eV, with 2 holes between them for every 15 atoms."]}, "run_times": {"this_property": ["HSE06 single point with band energies, 2 runs (15 atoms, 5×5×5 k-mesh, spin-polarised): 1.8 min (bands at 5 k-points) and 1.8 min (bands at 3 k-points) on 16 vCPUs (AMD EPYC).", "PBEsol+U single point, 2 runs (15 atoms, 3×3×3 k-mesh, spin-polarised): 10 to 12 s each on 4 vCPUs (AMD EPYC).", "PBEsol+U search for the lowest filling of the orbitals (15 atoms, 3×3×3 k-mesh, spin-polarised, light settings): 13 s on 4 vCPUs (AMD EPYC).", "HSE06 single point with band energies (15 atoms, 5×5×5 k-mesh, bands at 5 k-points, spin-polarised): 3.8 min on 32 vCPUs (AMD EPYC).", "Together these used 3.0 vCPU-hours."]}}